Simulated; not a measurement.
{"formula": "Li10Zn4O9", "space_group": "P4_2/nmc", "property": "phonon spectrum", "method": {"name": "harmonic phonons by finite displacements in r²SCAN", "program": "The DFT code for the forces and phonopy 4.13 for the interpolation, with our own scripts for the force constants and sums", "known_error": "In our tests of r²SCAN on insulators without moments, the highest optical frequency at Γ, without any longitudinal shift, was typically 1.3% from the measured one (91 crystals) and the entropy at 298 K 1.2% (62), with nine in ten within about 6 and 4%, but one soft polar mode was 30% too low."}, "notes": ["The force constants are from frozen waves at 6 distinct wavevectors, on a superlattice that is at least 9 Å across.", "The LO–TO splitting is from Born charges and ε∞ found by perturbation theory with r²SCAN.", "The optical frequencies at Γ are without the shift of the longitudinal modes.", "On a superlattice under 10 Å across the displacements may be off by 5% or more, since it has few of the long waves on which they rest.", "The sums over the modes are given whether or not the crystal survives to each temperature, and leave out anharmonicity and thermal expansion.", "An instability between the calculated wavevectors could be missed, as could a weak one to a uniform strain.", "The Debye temperature is that of a Debye spectrum with the same mean frequency, and can lie far from the usual one, which rests on the sound waves.", "The dispersion's lines are in the reciprocal axes of the conventional cell, and run from Γ up to the wave that doubles the primitive cell. A point with * is interpolated, which is least sure for the lowest branches, and can make a real mode imaginary. At ζ = 0 the longitudinal modes have their shift for that direction. On a superlattice under 10 Å across, a low mode with * can be off by half or more, as one was in our test of HfVGe. Only the lowest and the highest modes are listed, and … stands for the rest.", "The remaining notes are on the crystal's structure and ground state.", "The gap in r²SCAN is typically 20 to 30% too narrow, by our tests."], "structure": {"origin_choice": 2, "cell": {"a": 9.666, "c": 4.624}, "sites": [["Li", "4d", 0.25, 0.25, 0.0794], ["Li", "16h", 0.0627, 0.1059, 0.5389], ["Zn", "8g", 0.25, 0.5883, 0.5184], ["O", "2a", 0.75, 0.25, 0.75], ["O", "8f", 0.5765, 0.4235, 0.25], ["O", "8g", 0.25, 0.0924, 0.3191]], "relaxed_in": "r²SCAN", "starting_structure": "a calculated one from the Materials Project"}, "values": {"has_imaginary_modes": false, "highest_frequency_cm-1": 738, "optical_frequencies_at_gamma_cm-1": [90, 105, 105, 105, 120, 120, 123, 134, 134, 140, 145, 161, 166, 166, 167, 173, 173, 175, 185, 186, 186, 186, 194, 209, 218, 235, 237, 237, 259, 259, 268, 270, 278, 286, 290, 290, 295, 300, 300, 304, 304, 308, 310, 325, 326, 328, 328, 335, 347, 347, 350, 350, 351, 372, 372, 374, 374, 375, 379, 391, 391, 394, 394, 397, 397, 401, 409, 409, 410, 418, 420, 422, 422, 423, 423, 424, 425, 427, 430, 433, 441, 441, 441, 441, 449, 464, 464, 469, 469, 472, 472, 474, 475, 476, 483, 483, 487, 488, 489, 494, 494, 504, 512, 525, 525, 530, 530, 534, 545, 545, 550, 550, 561, 574, 577, 587, 613, 613, 613, 624, 629, 629, 635, 635, 644, 644, 675, 682, 684, 686, 697, 711, 711, 713, 713], "highest_longitudinal_frequency_at_gamma_cm-1": 737, "frequencies_at_zone_boundary_cm-1": {"X": [59, 59, 71, 71, 111, 111, 123, 123, 125, 125, 129, 129, 138, 138, 148, 148, 162, 162, 170, 170, 179, 179, 194, 194, 197, 197, 207, 207, 243, 243, 244, 244, 260, 260, 271, 271, 276, 276, 303, 303, 303, 303, 317, 317, 319, 319, 327, 327, 328, 328, 336, 336, 343, 343, 358, 358, 366, 366, 370, 370, 375, 375, 385, 385, 391, 391, 403, 403, 410, 410, 411, 411, 413, 413, 423, 423, 424, 424, 425, 425, 434, 434, 440, 440, 445, 445, 455, 455, 461, 461, 468, 468, 470, 470, 473, 473, 477, 477, 489, 489, 493, 493, 506, 506, 512, 512, 527, 527, 537, 537, 540, 540, 543, 543, 570, 570, 576, 576, 617, 617, 618, 618, 628, 628, 636, 636, 639, 639, 671, 671, 685, 685, 688, 688, 711, 711, 729, 729], "M": [83, 83, 90, 90, 105, 105, 107, 107, 132, 132, 132, 132, 138, 138, 147, 147, 161, 161, 161, 161, 180, 180, 187, 187, 201, 201, 202, 202, 237, 237, 256, 256, 271, 271, 280, 280, 285, 285, 291, 291, 294, 294, 308, 308, 320, 320, 327, 327, 334, 334, 341, 341, 342, 342, 347, 347, 370, 370, 373, 373, 375, 375, 384, 384, 388, 388, 405, 405, 407, 407, 414, 414, 414, 414, 420, 420, 424, 424, 425, 425, 429, 429, 447, 447, 451, 451, 452, 452, 454, 454, 462, 462, 471, 471, 481, 481, 483, 483, 484, 484, 498, 498, 505, 505, 507, 507, 525, 525, 536, 536, 544, 544, 548, 548, 568, 568, 574, 574, 619, 619, 625, 625, 629, 629, 630, 630, 632, 632, 672, 672, 685, 685, 685, 685, 711, 711, 738, 738], "A": [102, 102, 111, 111, 111, 111, 112, 112, 136, 136, 136, 136, 141, 141, 150, 150, 166, 166, 166, 166, 174, 174, 209, 209, 218, 218, 254, 254, 261, 261, 261, 261, 264, 264, 287, 287, 301, 301, 301, 301, 308, 308, 322, 322, 335, 335, 335, 335, 349, 349, 353, 353, 358, 358, 360, 360, 360, 360, 368, 368, 373, 373, 373, 373, 390, 390, 402, 402, 409, 409, 409, 409, 421, 421, 421, 421, 421, 421, 431, 431, 439, 439, 441, 441, 442, 442, 442, 442, 462, 462, 463, 463, 464, 464, 464, 464, 500, 500, 500, 500, 502, 502, 505, 505, 523, 523, 529, 529, 529, 529, 531, 531, 555, 555, 570, 570, 570, 570, 593, 593, 599, 599, 610, 610, 615, 615, 615, 615, 616, 616, 679, 679, 679, 679, 697, 697, 707, 707], "Z": [104, 104, 110, 110, 112, 112, 116, 116, 123, 123, 125, 125, 134, 134, 140, 140, 151, 151, 178, 178, 180, 180, 221, 221, 223, 223, 238, 238, 246, 246, 278, 278, 282, 282, 284, 284, 297, 297, 298, 298, 311, 311, 324, 324, 327, 327, 336, 336, 343, 343, 354, 354, 357, 357, 369, 369, 369, 369, 372, 372, 375, 375, 381, 381, 387, 387, 389, 389, 404, 404, 409, 409, 415, 415, 418, 418, 430, 430, 430, 430, 434, 434, 434, 434, 446, 446, 448, 448, 449, 449, 453, 453, 470, 470, 485, 485, 490, 490, 498, 498, 498, 498, 508, 508, 515, 515, 522, 522, 544, 544, 547, 547, 550, 550, 568, 568, 571, 571, 580, 580, 602, 602, 602, 602, 608, 608, 622, 622, 625, 625, 675, 675, 688, 688, 701, 701, 703, 703], "R": [105, 105, 112, 112, 114, 114, 116, 116, 119, 119, 128, 128, 138, 138, 141, 141, 167, 167, 170, 170, 180, 180, 214, 214, 223, 223, 239, 239, 252, 252, 270, 270, 281, 281, 281, 281, 302, 302, 305, 305, 308, 308, 317, 317, 334, 334, 340, 340, 340, 340, 349, 349, 350, 350, 360, 360, 362, 362, 376, 376, 378, 378, 384, 384, 391, 391, 396, 396, 400, 400, 412, 412, 416, 416, 422, 422, 427, 427, 428, 428, 434, 434, 434, 434, 445, 445, 446, 446, 456, 456, 458, 458, 467, 467, 476, 476, 487, 487, 488, 488, 506, 506, 518, 518, 520, 520, 530, 530, 535, 535, 548, 548, 549, 549, 560, 560, 567, 567, 589, 589, 603, 603, 606, 606, 610, 610, 613, 613, 624, 624, 680, 680, 686, 686, 696, 696, 704, 704]}, "dispersion_cm-1": {"(ζ, 0, 0)": {"ζ = 0": [0, 0, 0, 90, 105, 105, 105, 120, 122, 123, 134, 134, 140, 145, 161, 166, 167, 167, 173, 173, "…", 686, 697, 711, 713, 713, 737], "ζ = 1/4*": [31, 37, 61, 79, 96, 111, 115, 121, 122, 124, 132, 137, 137, 142, 157, "…", 694, 711, 712, 719, 735], "ζ = 1/2": [58, 58, 71, 71, 111, 111, 123, 123, 125, 125, 129, 129, 138, 138, 148, 148, 162, 162, 170, 170, 179, 179, 194, 194, 197, 197, 207, 207, 243, 243, "…", 671, 671, 685, 685, 688, 688, 711, 711, 729, 729]}, "(ζ, ζ, 0)": {"ζ = 0": [0, 0, 0, 90, 105, 105, 105, 120, 122, 123, 134, 134, 140, 145, 161, 166, 167, 167, 173, 173, "…", 686, 697, 711, 713, 713, 737], "ζ = 1/4*": [51, 51, 80, 84, 94, 104, 114, 120, 124, 125, 132, 135, 138, 145, 155, "…", 691, 711, 712, 725, 737], "ζ = 1/2": [83, 83, 90, 90, 105, 105, 107, 107, 132, 132, 133, 133, 139, 139, 147, 147, 161, 161, 161, 161, 180, 180, 187, 187, 201, 201, 202, 202, 237, 237, "…", 672, 672, 685, 685, 685, 685, 711, 711, 738, 738]}, "(0, 0, ζ)": {"ζ = 0": [0, 0, 0, 90, 105, 105, 105, 120, 120, 123, 134, 134, 140, 145, 163, 166, 166, 167, 173, 173, 175, 185, "…", 686, 697, 701, 711, 711, 713, 713], "ζ = 1/4*": [76, 76, 95, 98, 99, 108, 108, 115, 115, 124, 132, 132, 139, 144, 147, 156, 156, 164, 177, 177, 179, "…", 689, 697, 697, 697, 700, 710, 710], "ζ = 1/2": [104, 104, 110, 110, 112, 112, 116, 116, 123, 123, 125, 125, 134, 134, 140, 140, 151, 151, 178, 178, 180, 180, 221, 221, 223, 223, 238, 238, 246, 246, "…", 625, 625, 675, 675, 688, 688, 701, 701, 703, 703]}}, "density_of_states": {"bin_width_cm-1": 40, "percent_of_modes": [0, 1, 5, 6, 5, 3, 5, 7, 8, 9, 12, 10, 7, 6, 4, 7, 2, 5, 0]}, "mean_frequency_cm-1": 393, "mean_frequency_by_element_cm-1": {"Li": 461, "Zn": 183, "O": 412}, "debye_temperature_of_the_mean_frequency_K": 754, "widest_gap_cm-1": 0, "zero_point_energy_meV_per_atom": 73.1, "vibrational_free_energy_meV_per_atom": {"50 K": 73, "100 K": 72, "200 K": 66, "298 K": 53, "600 K": -21, "1000 K": -174}, "vibrational_entropy_J_per_K_mol_atoms": {"50 K": 0.6, "100 K": 2.8, "200 K": 9.3, "298 K": 15.7, "600 K": 30.4, "1000 K": 42.5}, "isochoric_heat_capacity_J_per_K_mol_atoms": {"50 K": 1.6, "100 K": 5.5, "200 K": 13.6, "298 K": 18.3, "600 K": 22.9, "1000 K": 24.2}, "isochoric_specific_heat_at_298_K_J_per_g_K": 0.886, "mean_on_site_force_constant_N_per_m": {"Li": 95, "Zn": 172, "O": 176}, "rms_displacement_along_one_axis_at_298_K_Å": {"Li": 0.099, "Zn": 0.079, "O": 0.078}, "rms_displacement_along_one_axis_at_0_K_Å": {"Li": 0.078, "Zn": 0.042, "O": 0.055}, "rms_displacement_by_axis_at_298_K_Å": {"Li": {"c": 0.095, "perpendicular to c": 0.101}, "Zn": {"c": 0.085, "perpendicular to c": 0.076}, "O": {"c": 0.077, "perpendicular to c": 0.078}}}, "ground_state": {"method": "r²SCAN", "program": "dft", "energy_above_hull_meV_per_atom": 0, "magnetic_order": "none"}, "notes_on_the_results": {"notes": ["The zone's boundary is listed only where a wave doubles the cell. The softest mode there has 62% of its kinetic energy on Zn, 27% on O and 11% on Li, and moves the atoms mostly perpendicular to c.", "The spectrum has no gap wider than 6 cm⁻¹."]}, "run_times": {"this_property": ["r²SCAN single point (46 atoms, 32 k-points): 22 s on 4 vCPUs (AMD EPYC).", "r²SCAN single point, 89 runs: from 11 s (46 atoms, 32 k-points) to 32 s (92 atoms, 16 k-points) on 16 vCPUs (AMD EPYC), summing to 33 min.", "r²SCAN DFPT permittivity and Born charges with their ground state (46 atoms, 32 k-points, further k-points of its own for the field's response): 23 s on 16 vCPUs (AMD EPYC).", "phonopy, phonon spectrum and thermal properties from given force constants (46 atoms): 7 s on 4 vCPUs (AMD EPYC).", "phonopy, phonon density of states from given force constants (46 atoms): 3 s on 4 vCPUs (AMD EPYC).", "phonopy, phonon dispersion from given force constants (46 atoms): 3 s on 4 vCPUs (AMD EPYC).", "Together these used 8.8 vCPU-hours."]}}